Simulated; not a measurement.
{"formula": "Mn(BF4)F", "space_group": "C2/c", "property": "relaxed structure and formation energy", "method": {"name": "r²SCAN+U (U = 1.7 eV on Mn)", "program": "dft", "known_error": "On oxides and halides with a U in our tests, it missed measured formation enthalpies by 0.03 eV per atom and volumes by 1% on average. Its competing phases and elements may have used any of our builds. Put on one zero, their energies agreed within 0.13 meV per atom in nine of ten, but about one magnetic run in fifty ended in another state."}, "notes": ["A learned potential took the relaxation's first steps, and DFT finished it. No distortion of lower symmetry was looked for, except any that an order of spins or orbitals brings, so the crystal may be unstable against one.", "The hull is built from a list of measured and predicted phases of these elements, in the same method. Most of those were relaxed by a learned potential and then loosely by DFT, which in a few left the potential's cell as it was.", "The energies of the metals with a U, and of O₂, F₂ and Cl₂, each have a shift that is fitted to measured formation enthalpies.", "In our tests on fluorides of Cr and Co, the method favoured the metal's higher valence by about 0.2 eV per metal atom, which bears on the energy above the hull.", "A label such as F1 counts that element's sites, in the structure's order.", "The formation energy is relative to Mn's fitted energy, α-rhombohedral B and F₂'s fitted energy.", "Our list of phases has no other structure of this formula, so none was compared.", "In our tests on five chlorides and bromides, the gap in r²SCAN with a U was up to 1.5 eV too narrow. We have tested no fluoride, whose gap may be several eV too narrow.", "r²SCAN+U can choose the wrong magnetic order, or give one to a crystal that really has none."], "structure": {"cell": {"a": 7.731, "b": 7.23, "c": 7.581, "beta": 119.98}, "sites": [["Mn", "4a", 0, 0, 0], ["B", "4e", 0, 0.402, 0.25], ["F", "4e", 0, 0.9201, 0.25], ["F", "8f", 0.0135, 0.2902, 0.4082], ["F", "8f", 0.1699, 0.5134, 0.3256]], "relaxed_in": "r²SCAN+U (U = 1.7 eV on Mn)", "before_relaxation": {"source": "a calculated one from the Alexandria database", "space_group": "C2/c", "cell": {"a": 7.802, "b": 7.579, "c": 7.675, "beta": 119.56}, "sites": [["Mn", "4a", 0, 0, 0], ["B", "4e", 0, 0.3883, 0.25], ["F", "4e", 0, 0.922, 0.25], ["F", "8f", 0.0017, 0.2805, 0.4025], ["F", "8f", 0.1697, 0.4963, 0.3342]]}}, "values": {"formation_energy_eV_per_atom": -3.027, "energy_above_hull_meV_per_atom": 15, "band_gap_eV": 4.94, "gap_is_direct": false, "least_direct_gap_eV": 5.09, "density_g_per_cm3": 2.91, "volume_Å3_per_atom": 13.11, "magnetic_order": "antiferromagnetic", "kind_of_order_is_decided_in_this_method": true, "net_moment_μB_per_formula_unit": 0.0, "dimensions_of_bonding": 3, "is_polar": false, "nearest_neighbours_Å": {"B–F": 1.4, "Mn–F": 1.98}, "neighbours": {"Mn": "6 F (2 at 1.98, 2 at 2.21 and 2 at 2.23 Å) [MnF₆ octahedron, uneven bonds]", "B": "4 F (2 at 1.40 and 2 at 1.41 Å)", "F1": "2 Mn at 1.98 Å (146° apart)", "F2": "1 B at 1.41 Å and 1 Mn at 2.23 Å (B–F–Mn 144°)", "F3": "1 B at 1.40 Å and 1 Mn at 2.21 Å (B–F–Mn 142°)"}, "shortest_distances_of_other_pairs_Å": {"Mn–Mn": 3.79}, "lowest_mixture_of_other_formulas": [{"formula": "Mn(BF4)2", "space_group": "Pnma", "share_of_atoms": 0.786, "formation_energy_eV_per_atom": -3.066, "structure_is_from": "the Materials Project"}, {"formula": "MnF2", "space_group": "P4_2/mnm", "share_of_atoms": 0.214, "formation_energy_eV_per_atom": -2.953, "structure_is_from": "the Materials Project"}], "energy_above_that_mixture_meV_per_atom": 15}, "notes_on_the_results": {"notes": ["Through its 6 F, Mn shares corners with 2 Mn (Mn–F–Mn 146°) and 4 B. Through its 4 F, B shares corners with 4 Mn.", "The relaxed crystal is itself among the listed phases, one from Alexandria.", "Occupations of the d shells' natural orbitals, out of 1 for each spin, with U = 1.7 eV on Mn: Mn, majority 1.00 × 3, 0.99, 0.98 and minority 0.08, 0.04, 0.03 × 2, 0.01.", "The band gap is indirect, from the zone-boundary point k = (1, 0, −0.5) to Γ. The least direct gap lies at Γ. Here k is in the reciprocal axes of the conventional cell."]}, "run_times": {"relaxation_and_ground_state": ["The learned potential PET-OMat, first guess at the structure, which DFT may not use (14 atoms): 11 s on 4 vCPUs (AMD EPYC).", "r²SCAN+U single point, 6 runs (14 atoms, spin-polarised): from 8 s (63 k-points, light settings) to 12 s (72 k-points, light settings) on 4 vCPUs (AMD EPYC), summing to 57 s.", "r²SCAN+U single point, 9 runs (spin-polarised): from 5 s (14 atoms, 63 k-points, light settings) to 11 s (14 atoms, 200 k-points) on 16 vCPUs (AMD EPYC), summing to 70 s.", "r²SCAN+U relaxation (14 atoms, 45 k-points, spin-polarised, 8 steps): 8 s on 16 vCPUs (AMD EPYC).", "r²SCAN+U single point with band energies, 2 runs (14 atoms, 200 k-points, spin-polarised): 13 s (bands at 30 k-points) and 22 s (bands at 150 k-points) on 16 vCPUs (AMD EPYC).", "Together these used 35 vCPU-minutes."]}}